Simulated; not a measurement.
{"formula": "KAuPSeS2", "space_group": "C2/m", "property": "band gap", "method": {"name": "HSE06, without phonons or spin–orbit coupling, but for the values that name the coupling", "program": "dft", "known_error": "In our tests on 150 semiconductors to which it gave 1 to 4 eV, HSE06 missed the measured gap by 0.3 eV on average, and was up to about 1 eV too narrow in ionic ones."}, "notes": ["HSE06's band edges were sought on its k-mesh, at points where the ground state's bands lie at or near their edges, and where its own levels pointed to a narrower gap. So a place that symmetry doesn't fix is usually taken from those bands, and is only rough.", "The change that spin–orbit coupling makes to the gap is from HSE06 made self-consistent with it.", "In our tests on 16 gaps under 4 eV, HSE06 with the coupling was 0.2 eV narrower than measured on average, and it can be 1 eV narrower in an ionic crystal.", "Coordinates of k are in the reciprocal axes of the conventional cell."], "values": {"band_gap_eV": 2.21, "gap_type": "indirect", "valence_top_at": "zone-boundary point k = (1, 0, −0.5)", "conduction_bottom_at": "near k = (0.33, 0, −0.53)", "least_direct_gap_eV": 2.25, "least_direct_gap_at": "zone-boundary point k = (1, 0, −0.5)", "band_gap_with_spin_orbit_eV": 2.12, "least_direct_gap_with_spin_orbit_eV": 2.16}, "structure": {"cell": {"a": 12.072, "b": 6.875, "c": 7.892, "beta": 115.69}, "sites": [["K", "4i", 0.2041, 0, 0.7219], ["Au", "4g", 0, 0.2449, 0], ["P", "4i", 0.4735, 0, 0.3445], ["Se", "4i", 0.2778, 0, 0.1893], ["S", "8j", 0.0619, 0.2513, 0.3204]], "relaxed_in": "r²SCAN+rVV10", "starting_structure": "a calculated one from the Open Quantum Materials Database"}, "ground_state": {"method": "r²SCAN+rVV10", "program": "dft", "energy_above_hull_meV_per_atom": 2, "band_gap_eV": 1.66, "band_gap_with_spin_orbit_eV": 1.58, "magnetic_order": "none"}, "run_times": {"this_property": ["HSE06 single point with band energies, 2 runs (12 atoms): 9 s (16 k-points, bands at 2 k-points) and 13 s (30 k-points, bands at 5 k-points) on 16 vCPUs (AMD EPYC).", "HSE06+SOC single point with band energies (12 atoms, 16 k-points, bands at 2 k-points): 80 s on 16 vCPUs (Intel Xeon).", "Together these used 27 vCPU-minutes."]}}